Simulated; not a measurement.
{"formula": "KPaTiO5", "space_group": "C2/c", "property": "refractive index and optical absorption", "method": {"name": "r²SCAN by independent particles, moved to HSE06's gap, without excitons, local fields, phonons or spin–orbit coupling", "program": "dft", "known_error": "In our tests on 54 crystals with direct gaps over 1.2 eV, it missed the refractive index measured below the gap by 3% on average, while Abbe numbers were about a quarter too high, and absorption near the edge was often only half the measured."}, "notes": ["If p, d or f levels of Pa form a band edge, spin–orbit coupling mixes them, which can brighten a weak or forbidden transition, though not one that parity forbids. r²SCAN misplaces the f levels of Pa, so the transitions from or to them are unreliable.", "The onsets share the error of HSE06's gap. In our three tests on gaps that end in an empty f level, HSE06 without spin–orbit coupling lay 0 to 1.1 eV above the measured optical gap.", "Coordinates of k are in the reciprocal axes of the conventional cell.", "The remaining notes are on the crystal's structure and ground state.", "Few compounds of Pa have been made, so a missing competing phase is likelier than usual.", "Where empty 5f levels set the gap, that in r²SCAN can be far narrower than a hybrid functional's, and we haven't tested it against measurement.", "With spin–orbit coupling a gap in r²SCAN is usually too narrow, so it needn't be nearer the real one than the gap without."], "caution": "Some of these results are doubtful; see the notes after them.", "structure": {"cell": {"a": 7.477, "b": 9.842, "c": 8.045, "beta": 114.89}, "sites": [["K", "4e", 0, 0.3328, 0.25], ["Pa", "4a", 0, 0, 0], ["Ti", "4e", 0, 0.6857, 0.25], ["O", "4e", 0, 0.0677, 0.25], ["O", "8f", 0.0896, 0.2053, 0.6164], ["O", "8f", 0.193, 0.4275, 0.899]], "relaxed_in": "r²SCAN", "starting_structure": "a calculated one from the Alexandria database"}, "values": {"refractive_index_at_long_wavelengths": 1.87, "electronic_permittivity": 3.51, "refractive_index_at_589_nm": 1.91, "refractive_index_at_589_nm_by_polarisation": {"at 3° from a": 1.88, "along b": 1.93, "nearly perpendicular to the ab plane": 1.93}, "birefringence_at_long_wavelengths": 0.05, "birefringence_at_589_nm": 0.054, "abbe_number": 34, "onset_of_direct_absorption_at_1_per_μm_eV": 5.48, "onset_above_band_gap_eV": 0.28, "onset_of_direct_absorption_at_10_per_μm_eV": 5.81, "direct_absorption_at_589_nm_per_μm": 0, "efficiency_of_an_ideal_solar_cell_0.5_μm_thick_by_direct_absorption_percent": 0.0}, "ground_state": {"method": "r²SCAN", "program": "dft", "energy_above_hull_meV_per_atom": 34, "magnetic_order": "none"}, "notes_on_the_results": {"notes": ["Every transition is moved up by 1.47 eV, which makes the least direct gap 5.21 eV, as in HSE06. That is also its band gap.", "The transition across r²SCAN's least direct gap, at the zone-boundary point k = (0, 1, 0), is forbidden or nearly so: its Kane energy 2|p|²/m is under 0.01 eV. The first transition at that point whose mean Kane energy is 1 eV or more lies 1.38 eV higher.", "The polarisations' onsets lie close together: their spread, from where one reaches 1 per μm to where all do, is 0.08 eV.", "Up to 12 eV, the mean ε₂, smoothed by 0.1 eV, has peaks of 4.6 at 6.3 eV and 5.5 at 8.7 eV.", "Spin–orbit coupling, which is left out, narrows the least direct gap by 0.28 eV, and may move the onsets by as much."]}, "run_times": {"this_property": ["HSE06 single point with band energies (16 atoms, 3×3×3 k-mesh, bands at 5 k-points): 80 s on 16 vCPUs (AMD EPYC).", "r²SCAN single point with independent-particle optics (16 atoms, 63 k-points, 153 bands, k·p interpolation between the k-points): 1.8 min on 4 vCPUs (AMD EPYC).", "r²SCAN single point with independent-particle optics (16 atoms, 63 k-points, 1 k-point for the optics, 65 empty bands): 33 s on 4 vCPUs (AMD EPYC).", "Together these used 31 vCPU-minutes."]}}